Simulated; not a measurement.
{"material": "A free film of monoclinic (P2₁/c) Hf0.5Zr0.5O2 with (101) faces, 8 layers of cations thick, at its crystal's own lattice, with 2 × (H2O taken up) on each face of the cell", "series": ["A free film of monoclinic (P2₁/c) Hf0.5Zr0.5O2 with (101) faces, 8 layers of cations thick, at its crystal's own lattice, with both faces ended alike. What changes is the ending.", "A free film of Hf0.5Zr0.5O2 with faces that come from the fluorite cube's {110}, 8 layers of cations thick, at its crystal's own lattice, with 2 × (H2O taken up) on each face of the cell. What changes is the phase and its face.", "A free film of a compound in the phase monoclinic (P2₁/c) with (101) faces, 8 layers of cations thick, at its crystal's own lattice, with 2 × (H2O taken up) on each face of the cell. What changes is the compound.", "A free film of monoclinic (P2₁/c) Hf0.5Zr0.5O2 with (101) faces, 8 layers of cations thick, at its crystal's own lattice, with n × (H2O taken up) on each face of the cell. What changes is the number n."], "method": "Plane-wave PAW DFT in VASP 6.6.1, with static nuclei and a 600 eV cutoff, on a neutral periodic film of Zr8Hf8O36H8 with 14 Å of vacuum and a dipole correction. It was cut from the crystal's r²SCAN+rVV10 structure (indexed on a cell of 5.107, 5.209 and 5.268 Å at 90.0°, 99.2° and 90.0°), with a face of 5.209 × 7.902 Å at 90.0°. Hf and Zr fill alternate planes, which cross the film. Energies are on a 2×1 k-mesh that is shifted off Γ. Levels are on a 2×2 one with Γ, which can miss a band's edge, and so are HSE06's energies, as differences from r²SCAN+rVV10's. One-shot HSE06 is HSE06's energy and levels on r²SCAN+rVV10's orbitals, without self-consistency. There is no vibrational energy, substrate or electrode. The learned potential PET-MAD, with an electrostatic term of ours, relaxed 1922 arrangements of a face on 4 cuts of the crystal, with the inside held, and then 112 whole films. With its steps, r²SCAN+rVV10 relaxed 5 structures, and this is the lowest that keeps the phase. The others ended +0.06, +0.21, +0.22 and +0.22 eV from it. No larger cell was searched, and no other phase unless the film fell into it. Every atom was free, with no symmetry. The other functionals' values are single points on that structure and on its crystal's. By our own marks, a film keeps its phase if at most a twentieth of its middle layers' bonds break, as few are new, and as vectors they lie within 0.42 Å of the crystal's on average. A bond that moves by over 1.2 Å counts as broken.", "known_errors": ["r²SCAN+rVV10's adsorption energies of water, with no vibrations, against 10 heats measured on oxides' powders: 39% off on average (our mark is 25%), and 10 are too large in size; the changes between them are 59% off (mark 50%), and 26 of 33 go the right way. This missed our marks.", "r²SCAN+rVV10's adsorption energies of water and ammonia, with no vibrations, against 6 from thermal desorption off single faces of TiO2 and MgO: 24% off on average (our mark is 25%), and 5 are too large in size; the changes between them are 40% off (mark 50%), and 6 of 6 go the right way. This met our marks.", "r²SCAN+rVV10's surface energies with water, against 7 measured on powders: 62% off on average (our mark is 25%), and 0 are too large in size; the changes between them are 92% off (mark 50%), and 13 of 17 go the right way. This missed our marks.", "The crystals' ionisation energies in HSE06, one-shot or self-consistent, against 9 from photoemission on oxides and GaN: 7% off on average (our mark is 10%), and 3 are too large in size; the changes between them are 71% off (mark 50%), and 24 of 27 go the right way. This missed our marks.", "A search with twice the effort, from another seed, found a lower form, by over 0.02 J/m², in 3 of 34 films with an ending or moved ions that keep their phase. The largest gain was 0.09 J/m², or 8% of their mean surface energy.", "The records give the forms so found, but a film with no such start may have missed as much.", "With hydrogen on the faces, the levels depend on which of several nearly tied arrangements is lowest. In 33 of our first 94 watered films with several forms, those within 0.1 eV of each other differed by over 0.5 eV in the vacuum's step, and by up to 1.9 eV, or 30% of an ionisation energy.", "In PBEsol, Quantum ESPRESSO's energies for each area differ from VASP's by 1.1% on average, in 82 of our bare films.", "On average over the 306 of our bare Hf0.5Zr0.5O2 films that had both, one-shot HSE06 differs from self-consistent HSE06 by 0.2% in the energy for each area, +0.05 eV (+0.6%) in the ionisation energy and +0.13 eV (+2.4%) in the gap."], "thickness_at_the_crystal's_density_nm": 1.34, "r²SCAN+rVV10_phase": "Of the 84 bonds that its middle has as cut, it has broken 0, and it has made 0 new. As vectors they lie 0.14 Å from the crystal's. The coordination there is 6.6. So it keeps its phase.", "energies": {"about": "The film's energy over that of its crystal and the gases, for the area of its two faces, so it's their mean. The cell takes up 4 H2O, as free molecules at 0 K.", "surface_energy_J_per_m2": {"r²SCAN+rVV10": 0.445, "r²SCAN": 0.311, "PBEsol": 0.285, "LDA": 0.23, "one-shot HSE06": 0.302, "spread_as_percent_of_the_main_value": 48}, "the_compound's_usual_phase": "monoclinic (P2₁/c)", "the_film's_energy_over_that_phase's_crystal_and_the_gases_meV_per_cation": {"r²SCAN+rVV10": 142.9, "r²SCAN": 100.0, "PBEsol": 91.5, "LDA": 73.8, "one-shot HSE06": 96.9}, "coverage": "4.86 × (H2O taken up) per nm²", "energy_of_the_change_from_the_bare_film_eV": {"for": "each (H2O taken up)", "r²SCAN+rVV10": -2.008, "r²SCAN": -1.869, "PBEsol": -1.785, "LDA": -2.168, "one-shot HSE06": -1.706, "methods_agree_on_the_sign": "yes"}}, "r²SCAN+rVV10_stress": {"about": "The film's stress beyond its crystal's, as the mean of its two faces. It's positive where a face would shrink, and x is along the cell's first axis.", "surface_stress_N_per_m": {"xx": 0.66, "yy": -0.49, "xy": 0.01}}, "levels_eV": {"the_top's_vacuum_over_the_bottom's": {"r²SCAN+rVV10": 0.01, "r²SCAN": 0.01, "PBEsol": 0.01, "LDA": 0.01}, "about_the_edges": "Against the vacuum beside each face. The film's own edges are its last filled and first empty levels, wherever in the film they lie. The crystal's edges are those of the bulk, placed by the mean potential at the middle layers' cations, so they leave out surface states and confinement.", "the_film's_own_edges": {"r²SCAN+rVV10": {"top": {"ionisation_energy": 7.14, "electron_affinity": 2.58}, "bottom": {"ionisation_energy": 7.13, "electron_affinity": 2.57}, "gap": 4.56}, "one-shot HSE06": {"top": {"ionisation_energy": 7.9, "electron_affinity": 2.12}, "bottom": {"ionisation_energy": 7.9, "electron_affinity": 2.11}, "gap": 5.78}}, "the_crystal's_edges": {"r²SCAN+rVV10": {"top": {"ionisation_energy": 7.1, "electron_affinity": 2.83}, "bottom": {"ionisation_energy": 7.09, "electron_affinity": 2.83}, "gap": 4.27}, "one-shot HSE06": {"top": {"ionisation_energy": 7.83, "electron_affinity": 2.38}, "bottom": {"ionisation_energy": 7.83, "electron_affinity": 2.38}, "gap": 5.45}}, "change_in_the_crystal's_ionisation_energy_from_the_bare_film_as_the_faces'_mean": {"r²SCAN+rVV10": 0.86, "one-shot HSE06": 0.86, "methods_agree_on_the_sign": "yes"}}, "r²SCAN+rVV10_structure": {"about": "Coordinations are Hoppe's effective ones, with their weighted bond lengths. An anion's charge is Bader's, with its hydrogens'. A face's anions are those down to 1.2 Å under its outer layer of cations.", "space_group_within_0.05_A": "P2_1", "its_cut_leaves_two_like_faces": true, "the_crystal": {"coordination": 6.7, "bond_A": 2.134, "bader_charge_e": 2.66, "anions": ["4 O on 3 cations at 2.09 Å, -1.31 e", "4 O on 4 cations at 2.20 Å, -1.36 e"]}, "layers_of_cations_from_the_top": {"coordination": [5.8, 6.7, 6.6, 6.7, 6.7, 6.6, 6.7, 5.8], "bond_A": [2.081, 2.137, 2.129, 2.133, 2.133, 2.129, 2.137, 2.081], "bader_charge_e": [2.64, 2.68, 2.66, 2.67, 2.67, 2.66, 2.67, 2.64]}, "spacings_between_them_A": [1.584, 1.746, 1.665, 1.717, 1.665, 1.746, 1.584], "their_changes_from_the_crystal's_percent": [-5.9, 4.0, -1.0, 2.3, -1.0, 4.0, -5.9], "each_face's_anions_and_any_foreign_ones_inside": {"top": ["2 O on 3 cations at 2.10 Å, -1.31 e", "2 OH on 1 cation at 2.01 Å, -0.66 e", "2 OH on 2 cations at 2.15 Å, -0.69 e"], "bottom": ["2 O on 3 cations at 2.10 Å, -1.31 e", "2 OH on 1 cation at 2.01 Å, -0.66 e", "2 OH on 2 cations at 2.15 Å, -0.69 e"]}, "cell_A": [[5.209, 0.0, 0.0], [0.0, 7.902, 0.0], [0.0, 0.0, 30.2]], "fractional_positions": {"H": "0.9932 0.2664 0.7676; 0.2776 0.5872 0.7610; 0.7126 0.3901 0.7271; 0.2704 0.3524 0.7139; 0.7701 0.5792 0.2860; 0.2127 0.5416 0.2729; 0.7777 0.3450 0.2390; 0.4923 0.6650 0.2324", "O": "0.9164 0.1811 0.7491; 0.1308 0.5347 0.7473; 0.6816 0.4806 0.7059; 0.2409 0.8577 0.7024; 0.2971 0.2740 0.6892; 0.7538 0.8761 0.6877; 0.7968 0.2061 0.6495; 0.2498 0.5991 0.6476; 0.7577 0.6166 0.6320; 0.2025 0.0244 0.6304; 0.2595 0.3452 0.5928; 0.6893 0.9542 0.5928; 0.7465 0.3651 0.5763; 0.3183 0.7513 0.5753; 0.8190 0.6987 0.5372; 0.2462 0.0827 0.5358; 0.7581 0.1064 0.5193; 0.1742 0.4874 0.5192; 0.6741 0.4438 0.4807; 0.2580 0.8246 0.4807; 0.7459 0.8485 0.4642; 0.3188 0.2326 0.4628; 0.8183 0.1800 0.4247; 0.2462 0.5660 0.4237; 0.1890 0.9769 0.4072; 0.7589 0.5858 0.4072; 0.7020 0.9067 0.3696; 0.2575 0.3145 0.3680; 0.7494 0.3320 0.3524; 0.2961 0.7252 0.3506; 0.2533 0.0553 0.3124; 0.7967 0.6574 0.3108; 0.7402 0.0734 0.2976; 0.1812 0.4508 0.2941; 0.6304 0.3969 0.2527; 0.4150 0.7498 0.2509", "Zr": "0.9795 0.6617 0.6945; 0.4636 0.8347 0.6409; 0.9602 0.1362 0.5852; 0.4599 0.3122 0.5267; 0.9596 0.6190 0.4733; 0.4600 0.7946 0.4148; 0.9632 0.0962 0.3591; 0.4791 0.2697 0.3054", "Hf": "0.0224 0.0727 0.6930; 0.5412 0.3932 0.6419; 0.0431 0.5721 0.5819; 0.5426 0.8779 0.5301; 0.0427 0.0533 0.4699; 0.5427 0.3589 0.4180; 0.0408 0.5379 0.3581; 0.5217 0.8585 0.3070"}}, "notes_on_the_results": {"doubts": ["The bare film that its change counts from lies on another cut of the crystal, so that change includes rearranging the film from one cut to the other."]}, "run_times": ["a crystal's r²SCAN+rVV10 relaxation in VASP, with steps from PET-MAD, 5 runs (12 to 24 atoms): 246 to 776 s each on 16 vCPUs (AMD EPYC, Intel Xeon).", "a search of the faces with the learned potential PET-MAD, 10 runs (48 to 60 atoms): 364 to 1,039 s each on 16 vCPUs (AMD EPYC, Intel Xeon).", "a film's r²SCAN+rVV10 relaxation in VASP, with steps from PET-MAD, 7 runs (48 to 60 atoms): 333 to 1,013 s each on 16 vCPUs (AMD EPYC).", "relaxations with the learned potential PET-MAD, 4 runs (48 to 60 atoms): 40 to 53 s each on 8 vCPUs (AMD EPYC, Intel Xeon).", "a film's single points in VASP, in r²SCAN+rVV10, r²SCAN, PBEsol and the LDA, with Bader's charges by critic2, 2 runs (48 to 60 atoms): 466 to 793 s each on 16 vCPUs (Intel Xeon).", "a film's one-shot HSE06 single point in VASP, after one in r²SCAN+rVV10, 2 runs (48 to 60 atoms): 769 to 1,306 s each on 16 vCPUs (AMD EPYC).", "a crystal's single points in VASP, in r²SCAN+rVV10, r²SCAN, PBEsol and the LDA, with Bader's charges by critic2 (12 atoms): 245 s on 8 vCPUs (AMD EPYC).", "a crystal's one-shot HSE06 single point in VASP, after one in r²SCAN+rVV10, 2 runs (12 atoms): 210 to 292 s each on 8 vCPUs (AMD EPYC).", "a crystal's single points in VASP, in r²SCAN+rVV10, r²SCAN, PBEsol and the LDA, with Bader's charges by critic2 (12 atoms): 322 s on 16 vCPUs (AMD EPYC).", "a film's HSE06 single point in VASP, after one in r²SCAN+rVV10 (48 atoms): 5,443 s on 32 vCPUs (AMD EPYC).", "a crystal's HSE06 single point in VASP, after one in r²SCAN+rVV10 (12 atoms): 929 s on 32 vCPUs (Intel Xeon).", "a molecule's r²SCAN+rVV10 relaxation in VASP, and its single points in the other functionals (3 atoms): 457 s on 16 vCPUs (AMD EPYC)."]}